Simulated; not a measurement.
{"formula": "NaBeSb", "space_group": "P6_3/mmc", "property": "phonon spectrum", "method": {"name": "harmonic phonons by finite displacements in r²SCAN", "program": "Our DFT code for the forces and phonopy 4.13 for the interpolation, with our own scripts for the force constants and sums", "known_error": "In our tests of r²SCAN on insulators without moments, the highest optical frequency at Γ, without any longitudinal shift, was typically 1.3% from the measured one (91 crystals) and the entropy at 298 K 1.2% (62), with nine in ten within about 6 and 4%, but one soft polar mode was 30% too low."}, "notes": ["The force constants are from frozen waves at 8 distinct wavevectors, on a superlattice that is at least 16 Å across.", "The LO–TO splitting is from Born charges and ε∞ found by perturbation theory in our DFT code with r²SCAN.", "The optical frequencies at Γ are without the shift of the longitudinal modes.", "The sums over the modes are given whether or not the crystal survives to each temperature, and leave out anharmonicity and thermal expansion.", "An instability between the calculated wavevectors could be missed, as could a weak one to a uniform strain.", "The Debye temperature is that of a Debye spectrum with the same mean frequency, and can lie far from the usual one, which rests on the sound waves.", "The dispersion's lines are in the reciprocal axes of the conventional cell, and run from Γ up to the wave that doubles the primitive cell. A point with * is interpolated, which is least sure for the lowest branches, and can make a real mode imaginary. At ζ = 0 the longitudinal modes have their shift for that direction.", "The values leave out spin–orbit coupling.", "The remaining notes are on the crystal's structure and ground state.", "The gap in r²SCAN is typically 20 to 30% too narrow, by our tests.", "With spin–orbit coupling a gap in r²SCAN is usually too narrow, so it needn't be nearer the real one than the gap without."], "caution": "The crystal's structure or ground state is in some doubt; see the notes after the results.", "structure": {"cell": {"a": 4.153, "c": 9.283}, "sites": [["Na", "2a", 0, 0, 0], ["Be", "2c", "1/3", "2/3", 0.25], ["Sb", "2d", "1/3", "2/3", 0.75]], "relaxed_in": "r²SCAN", "starting_structure": "a measured one from the Crystallography Open Database"}, "values": {"has_imaginary_modes": false, "highest_frequency_cm-1": 563, "optical_frequencies_at_gamma_cm-1": [49, 49, 75, 107, 107, 117, 117, 145, 186, 219, 226, 529, 529, 529, 529], "highest_longitudinal_frequency_at_gamma_cm-1": 552, "frequencies_at_zone_boundary_cm-1": {"A": [33, 33, 33, 33, 53, 53, 112, 112, 112, 112, 184, 184, 223, 223, 529, 529, 529, 529], "M": [59, 64, 84, 86, 115, 115, 124, 130, 139, 140, 167, 174, 289, 294, 495, 496, 551, 562], "L": [62, 62, 86, 86, 115, 115, 128, 128, 139, 139, 171, 171, 292, 292, 495, 495, 557, 557]}, "dispersion_cm-1": {"(ζ, 0, 0)": {"ζ = 0": [0, 0, 0, 49, 49, 75, 107, 107, 117, 134, 145, 186, 219, 226, 529, 529, 529, 552], "ζ = 1/8*": [21, 38, 60, 65, 71, 79, 108, 112, 116, 135, 145, 174, 225, 232, 520, 523, 535, 554], "ζ = 1/4": [42, 64, 66, 78, 111, 117, 117, 118, 120, 139, 142, 158, 246, 252, 507, 508, 542, 559], "ζ = 3/8*": [56, 61, 80, 86, 114, 117, 124, 128, 138, 140, 156, 167, 275, 280, 496, 499, 548, 562], "ζ = 1/2": [59, 64, 84, 86, 115, 115, 124, 130, 139, 140, 167, 174, 289, 294, 495, 496, 551, 562]}, "(ζ, ζ, 0)": {"ζ = 0": [0, 0, 0, 49, 49, 75, 107, 107, 117, 134, 145, 186, 219, 226, 529, 529, 529, 552], "ζ = 1/6*": [47, 62, 85, 96, 111, 114, 122, 124, 125, 138, 141, 156, 254, 259, 509, 510, 538, 547], "ζ = 1/4": [60, 61, 110, 115, 119, 120, 124, 133, 139, 140, 152, 161, 280, 283, 504, 507, 525, 530], "ζ = 1/3*": [62, 62, 121, 121, 122, 124, 124, 135, 140, 153, 156, 156, 287, 287, 504, 508, 513, 513], "ζ = 1/2": [59, 64, 84, 86, 115, 115, 124, 130, 139, 140, 167, 174, 289, 294, 495, 496, 551, 562]}, "(0, 0, ζ)": {"ζ = 0": [0, 0, 0, 49, 49, 75, 107, 107, 117, 117, 183, 186, 219, 226, 529, 529, 529, 529], "ζ = 1/8*": [9, 9, 15, 47, 47, 74, 107, 107, 117, 117, 183, 186, 219, 226, 529, 529, 529, 529], "ζ = 1/4*": [17, 17, 29, 44, 44, 70, 108, 108, 116, 116, 183, 186, 220, 225, 529, 529, 529, 529], "ζ = 3/8*": [25, 25, 39, 39, 42, 63, 110, 110, 114, 114, 184, 185, 221, 224, 529, 529, 529, 529], "ζ = 1/2": [33, 33, 33, 33, 53, 53, 112, 112, 112, 112, 184, 184, 223, 223, 529, 529, 529, 529]}}, "density_of_states": {"bin_width_cm-1": 40, "percent_of_modes": [1, 14, 21, 26, 5, 2, 5, 5, 0, 0, 0, 0, 11, 11, 0]}, "mean_frequency_cm-1": 221, "mean_frequency_by_element_cm-1": {"Na": 127, "Be": 426, "Sb": 109}, "debye_temperature_of_the_mean_frequency_K": 424, "widest_gap_cm-1": 201, "branch_groups": [{"branches": 12, "range_cm-1": [0, 186], "kinetic_energy_percent": {"Na": 50, "Sb": 49}}, {"branches": 2, "range_cm-1": [219, 294], "kinetic_energy_percent": {"Be": 97}}, {"branches": 4, "range_cm-1": [495, 563], "kinetic_energy_percent": {"Be": 96}}], "zero_point_energy_meV_per_atom": 41.1, "vibrational_free_energy_meV_per_atom": {"50 K": 40, "100 K": 36, "200 K": 17, "298 K": -11, "600 K": -139, "1000 K": -367}, "vibrational_entropy_J_per_K_mol_atoms": {"50 K": 4.1, "100 K": 11.9, "200 K": 23.7, "298 K": 32.1, "600 K": 48.3, "1000 K": 60.7}, "isochoric_heat_capacity_J_per_K_mol_atoms": {"50 K": 7.8, "100 K": 14.4, "200 K": 19.6, "298 K": 21.9, "600 K": 24.1, "1000 K": 24.6}, "isochoric_specific_heat_at_298_K_J_per_g_K": 0.428, "mean_on_site_force_constant_N_per_m": {"Na": 23, "Be": 106, "Sb": 128}, "rms_displacement_along_one_axis_at_298_K_Å": {"Na": 0.155, "Be": 0.114, "Sb": 0.105}, "rms_displacement_along_one_axis_at_0_K_Å": {"Na": 0.078, "Be": 0.074, "Sb": 0.041}, "rms_displacement_by_axis_at_298_K_Å": {"Na": {"c": 0.145, "perpendicular to c": 0.159}, "Be": {"c": 0.143, "perpendicular to c": 0.096}, "Sb": {"c": 0.138, "perpendicular to c": 0.083}}}, "ground_state": {"method": "r²SCAN", "program": "our DFT code", "energy_above_hull_meV_per_atom": 3, "magnetic_order": "none"}, "notes_on_the_results": {"notes": ["The zone's boundary is listed only where a wave doubles the cell. The softest mode there has 84% of its kinetic energy on Sb, and moves the atoms mostly perpendicular to c.", "The remaining notes are on the crystal's structure and ground state.", "Only estimates put some other structures of this formula higher, so one may still be lower. They rest partly on a stored DFT result in VASP's r²SCAN+D3, shifted by a fit to the scale of our DFT code's r²SCAN, and partly on a structure that a learned potential relaxed, and DFT didn't."]}, "run_times": {"this_property": ["Our DFT code, r²SCAN single point, 7 runs (6 atoms, 256 k-points): 7 to 34 s each on 4 vCPUs (AMD EPYC), summing to 2.6 min.", "Our DFT code, r²SCAN single point, 21 runs: from 13 s (12 atoms, 128 k-points) to 32 s (24 atoms, 64 k-points) on 16 vCPUs (AMD EPYC), summing to 7.1 min.", "Our DFT code, r²SCAN DFPT permittivity and Born charges with their ground state (6 atoms, 147 k-points, 605-point k-mesh for the density and further k-points of its own for the field's response): 49 s on 4 vCPUs (AMD EPYC).", "phonopy, phonon spectrum and thermal properties from given force constants (6 atoms): 2 s on 4 vCPUs (Intel Xeon).", "phonopy, phonon density of states from given force constants (6 atoms): 3 s on 4 vCPUs (AMD EPYC).", "phonopy, phonon dispersion from given force constants (6 atoms): 3 s on 4 vCPUs (AMD EPYC).", "Together these used 2.1 vCPU-hours."]}}